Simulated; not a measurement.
{"formula": "GeV4Se4S4", "space_group": "F-43m", "property": "orbital make-up of the electronic states", "method": {"name": "r²SCAN, with Löwdin's projections of the states", "program": "our DFT code", "known_error": "In our tests on 61 crystals, our DFT code and VASP agreed within 0.05 eV on a centre and 1 point on a share nine times in ten, but another choice of orbitals often changes a share by 10 to 60% of itself, and typically moves a centre by 0.1 eV, or by 0.3 for an early metal's d and 0.7 for a metal's p."}, "notes": ["Our DFT code projects the states on free atoms' orbitals, made orthogonal by Löwdin's method, and our own script averages over energy, so counts and shares are approximate.", "A shell's centre is the mean energy of the middle 80% of its filled states, over all its element's atoms, and its marks are the means around their 10% and 90% points. Its count includes its share of the bonds, so a formally empty shell has one too.", "Energies are from the Fermi level, and states are counted down to −17 eV. A shell may have gaps between its marks, so its centre is a mean and needn't be a level. Weight in a distant band can pull a mark far out, and the centre too.", "Densities of states are of both spins, and are converged to about 5%, except beside narrow peaks and in dips. Those at the Fermi level are averaged over about 0.1 eV, so beside a steep edge they take in its tail.", "The rest of the states lies in shells that aren't named, such as most elements' outer s, or in no orbital, as between the atoms. Most metals' empty p shells aren't projected on, so their neighbours' counts and shares take in part of that weight.", "These states are calculated without spin–orbit coupling, which would split Se 4p.", "The remaining notes are on the crystal's structure and ground state.", "Without a U, r²SCAN can turn an insulating sulfide or selenide with moments into a metal, as r²SCAN did GaV₄S₈ in our tests, though most such metals had no gap in HSE06 either.", "r²SCAN can give a metal moments that are too large, or that the real one lacks, and can choose the wrong order."], "caution": "The crystal's structure or ground state is in some doubt; see the notes after the results.", "structure": {"cell": {"a": 10.05}, "sites": [["Ge", "4a", 0, 0, 0], ["V", "16e", 0.3866, 0.3866, 0.3866], ["Se", "16e", 0.6295, 0.6295, 0.6295], ["S", "16e", 0.1368, 0.1368, 0.1368]], "relaxed_in": "r²SCAN", "starting_structure": "a calculated one from the Open Quantum Materials Database"}, "values": {"filled_shells": {"Ge 4s": {"electrons_per_atom": 1.5, "centre_eV": -9.41, "lower_mark_eV": -14.8, "upper_mark_eV": -2.1}, "Ge 4p": {"electrons_per_atom": 2.0, "centre_eV": null, "lower_mark_eV": null, "upper_mark_eV": -2.5}, "V 3d": {"electrons_per_atom": 3.7, "centre_eV": -2.29, "lower_mark_eV": -5.6, "upper_mark_eV": -0.5}, "Se 4p": {"electrons_per_atom": 4.5, "centre_eV": -3.34, "lower_mark_eV": -5.2, "upper_mark_eV": -1.8}, "S 3p": {"electrons_per_atom": 4.6, "centre_eV": -4.08, "lower_mark_eV": -6.5, "upper_mark_eV": -2.1}}, "states_at_the_fermi_level_per_eV_per_atom": 0.39, "mean_states_per_eV_per_atom_in_ranges_from_the_fermi_level": {"−1.5 to 0 eV": 0.43, "−0.3 to 0 eV": 0.42, "0 to 0.3 eV": 0.63, "0 to 1.5 eV": 0.53}, "shares_at_the_fermi_level_percent": {"V 3d": 69, "Se 4p": 11, "S 3p": 9, "Ge 4s": 4, "Ge 4p": 3, "the rest": 5}, "states_at_the_fermi_level_per_eV_per_atom_of_its_element": {"Ge 4s": 0.23, "Ge 4p": 0.13, "V 3d": 0.88, "Se 4p": 0.14, "S 3p": 0.11}}, "ground_state": {"method": "r²SCAN", "program": "our DFT code", "energy_above_hull_meV_per_atom": 74, "magnetic_order": "ferromagnetic"}, "notes_on_the_results": {"notes": ["Part of Ge 4p lies far down, among the s bands, which pull its lower mark down to −13.9 eV, and can pull its centre too, which comes out at −6.62 eV, so neither is given as a value.", "Within 1.5 eV of the Fermi level the density of states, per eV and atom and averaged over about 0.1 eV, is highest (0.79) at +1.25 eV. Within 1.5 eV of the Fermi level it is lowest (0.051) at −0.50 eV.", "The remaining notes are on the crystal's structure and ground state.", "A distortion to a lower symmetry strains the crystal by up to 0.8% and shifts atoms by up to 0.06 Å, which is averaged out in the structure that is given."]}, "run_times": {"this_property": ["Our DFT code, r²SCAN single point with density of states (13 atoms, 7×7×7 k-mesh, 13×13×13 k-mesh for the density of states, spin-polarised): 73 s on 16 vCPUs (AMD EPYC)."]}}